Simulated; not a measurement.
{"formula": "Cu2BeSnSe4", "space_group": "I-4", "property": "point defect", "of": {"defect": "Be vacancy"}, "method": {"name": "HSE06 supercell at one k-point, with the atoms held where r²SCAN left them after a search in PBEsol, and corrected for its size", "program": "VASP 6.6.1, with our DFT code for the band gap and the permittivities, and pydefect 0.10.1 for the correction"}, "notes": ["Charges from +2 to −2 were calculated, in a supercell of 48 atoms whose images lie 10.4 Å apart. There, at one mean-value k-point, away from Γ, VASP relaxed 25 defect structures with PBEsol, and then, with r²SCAN, the best at each charge that the defect held. A relaxation stops, often at its first step in the second functional, once it is predicted to gain under 4 meV more in the first or 8 meV in the second, and that gain is counted. One that runs out of steps may have up to 50 meV left. The size correction (after Kumagai and Oba) uses a static permittivity of 11.9 to 12.5 by axis, from our DFT code's perturbation theory with r²SCAN. That functional gives this crystal a direct gap of only 0.48 eV, so the permittivity is a rough one, from a coarse k-mesh that avoids the points of high symmetry.", "At a charge of 0 or above, the vacancy's holes can bond the anions around it in many ways. So further starting structures brought those anions together, or moved one towards the empty site. The most promising new structures, if any, were also relaxed in r²SCAN, and count where it finds them clearly lower. A still lower one isn't ruled out.", "The remaining notes are on the crystal's structure and ground state.", "r²SCAN puts Cu's and Ag's filled d levels too high, so such a compound's gap is typically 0.6 to 1.1 eV too narrow, and can close."], "caution": "Some of these results are doubtful; see the notes after them.", "values": {"host_band_gap_eV": 1.2, "stable_charges": [0, -1, -2], "further_charges_may_be_stable": true, "transition_levels": [{"charges": "0/-1", "above_valence_band_eV": null, "below_conduction_band_eV": null}, {"charges": "-1/-2", "above_valence_band_eV": null, "below_conduction_band_eV": null}]}, "structure": {"cell": {"a": 5.593, "c": 11.016}, "sites": [["Cu", "2a", 0, 0, 0], ["Cu", "2c", 0, 0.5, 0.25], ["Be", "2b", 0, 0, 0.5], ["Sn", "2d", 0, 0.5, 0.75], ["Se", "8g", 0.224, 0.2507, 0.3871]], "relaxed_in": "r²SCAN", "starting_structure": "a calculated one, made by putting other elements into a structure from the Materials Project or the Crystallography Open Database and relaxing it with the learned potential PET-OMat"}, "ground_state": {"method": "r²SCAN", "program": "our DFT code", "energy_above_hull_meV_per_atom": 18, "magnetic_order": "none"}, "notes_on_the_results": {"notes": ["VASP then ran HSE06 on four of the defect's structures and on the perfect cell, with the atoms held. Those are the states that were stable in r²SCAN or might become so, and the hybrid hasn't tested any other charge. The valence-band top is the perfect cell's highest level, moved by r²SCAN's step from its k-point to the true top, and the gap of 1.2 eV is HSE06's by our DFT code. These values leave out spin–orbit coupling, which narrows the ground state's gap by 0.03 eV.", "A carrier is widely spread in the hybrid. In so small a cell its exchange with itself and the size correction then make its level too deep, so that isn't settled. In our tests such acceptors came out 0.15 to 0.35 eV deeper than measured.", "As the Fermi level rises through the gap, the defect's charge goes from 0 to −1, then −2. (0/−1) isn't settled, and came out 0.22 eV above the valence-band top and 0.98 eV below the conduction-band bottom. (−1/−2) isn't settled, and came out 0.61 eV above the valence-band top and 0.59 eV below the conduction-band bottom. No positive state was found to be stable in the gap (though the crossing (+1/0) lies only 0.01 eV inside the valence band).", "Counting from the valence-band top, the study from r²SCAN's energies, in the same gap, has (0/−1) at 0.08 eV; (−1/−2) at 0.41 eV.", "At a charge of −2, its 4 nearest Se (at first 2.25 Å away) move about 0.05 Å inwards. At a charge of −1, with one unpaired electron and 47% of the atoms' spin on three Se and three Cu, its 4 nearest Se (at first 2.25 Å away) move by under 0.05 Å on average. At a charge of 0, its 4 nearest Se (at first 2.25 Å away) move by under 0.05 Å on average.", "At a charge of 0 and −1 a carrier has a wide orbital, which in so small a cell gains up to 0.13 eV too much by exchange with itself, so it may be bound that much less.", "The study in r²SCAN has these doubts, which the hybrid hasn't tested. With the Fermi level at the valence-band top, Cu on Be's site and a distant vacancy of Cu together cost 0.7 eV less, so there this vacancy may turn into such a pair.", "In r²SCAN another spin lay about as low at a charge of 0. The hybrid wasn't run with that spin, so such a charge may be more stable than it seems here."], "on_the_method": {"known_error": "This sort of defect wasn't checked systematically, but donors' levels deeper than 0.1 eV were 0.3 eV from measured ones on average, and anion vacancies' 0.5 eV."}}, "run_times": {"this_property": ["Our DFT code, r²SCAN single point (8 atoms, 4×4×4 k-mesh): 7 s on 4 vCPUs (AMD EPYC).", "Our DFT code, HSE06 single point with band energies (8 atoms, 5×5×5 k-mesh, bands at 1 k-point): 70 s on 16 vCPUs (AMD EPYC).", "Our DFT code, r²SCAN single point with band energies (8 atoms, 128 k-points, bands at 4 k-points): 10 s on 4 vCPUs (AMD EPYC).", "Our DFT code, r²SCAN DFPT permittivity and Born charges with their ground state (8 atoms, 4×4×4 k-mesh): 12 min on 4 vCPUs (AMD EPYC).", "Our DFT code, r²SCAN DFPT Γ-point phonons with their ground state (8 atoms, 4×4×4 k-mesh): 11 min on 16 vCPUs (AMD EPYC).", "pydefect, finite-size charge corrections, 25 runs: 2 to 3 s each on 4 vCPUs, summing to 56 s.", "Its runs, timed or not, include those on the perfect crystal, and the semilocal search for the defect's structures."]}}